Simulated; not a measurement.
{"formula": "Rb3Pr2YSe6", "space_group": "C2/m", "property": "relaxed structure and formation energy", "method": {"name": "r²SCAN+rVV10", "program": "our DFT code"}, "notes": ["A learned potential took the relaxation's first steps, and DFT finished it. No distortion of lower symmetry was looked for, except any that an order of spins or orbitals brings, so the crystal may be unstable against one.", "The hull is built from a list of measured and predicted phases of these elements, in the same method. Most of those were relaxed by a learned potential and then loosely by DFT, which in a few left the potential's cell as it was.", "A label such as Rb1 counts that element's sites, in the structure's order.", "The formation energy is relative to bcc Rb, double hcp Pr, hcp Y (ferromagnetic in r²SCAN+rVV10, unlike the real metal; the moments lower that metal by about 40 meV per Y atom) and trigonal Se.", "Our list of phases has no other structure of this formula, so none was compared.", "Pr is calculated as trivalent, with its 4f electrons held in the core, so their moment and levels are left out. Its PAW file is pslibrary's, regenerated with an added f projector that was set by agreement with VASP.", "Holding 4f in the core leaves false steps in formation energy from one lanthanide to the next. The energy above the hull mostly cancels these steps. A frozen 4f shell overstates the lanthanides' contraction. In our r²SCAN tests against measured cells, insulators' volumes were typically 2% too large with Pr or Nd and 1 to 2% too small with Dy to Tm, against 0.5% too large with Y, La or Lu.", "The gap in r²SCAN+rVV10 is usually too narrow, but the 4f levels that are left out, above all Pr's and Tb's, can really lie inside a wide gap, and make the real one narrower still."], "values": {"formation_energy_eV_per_atom": -2.021, "energy_above_hull_meV_per_atom": 4, "band_gap_eV": 2.2, "gap_is_direct": false, "least_direct_gap_eV": 2.57, "density_g_per_cm3": 4.78, "volume_Å3_per_atom": 31.89, "magnetic_order_without_4f_moments": "none", "dimensions_of_bonding": 3, "is_polar": false, "nearest_neighbours_Å": {"Y–Se": 2.9, "Pr–Se": 2.99, "Rb–Se": 3.4}, "neighbours": {"Rb1": "6 Se (4 at 3.40 and 2 at 3.48 Å) [RbSe₆ octahedron, angles 76 to 104°]", "Rb2": "6 Se (2 at 3.40, 2 at 3.42 and 2 at 3.46 Å) [RbSe₆ octahedron, angles 76 to 103°]", "Pr": "6 Se at 2.99 Å [PrSe₆ octahedron, angles 84 to 94°]", "Y": "6 Se at 2.90 Å [YSe₆ octahedron]", "Se1": "1 Y at 2.90 Å, 2 Pr at 2.99 Å and 3 Rb (2 at 3.42 and 1 at 3.48 Å)", "Se2": "1 Y at 2.90 Å, 2 Pr at 2.99 Å and 3 Rb (2 at 3.40 and 1 at 3.46 Å)"}, "lowest_mixture_of_other_formulas": [{"formula": "RbPrSe2", "space_group": "R-3m", "share_of_atoms": 0.667, "formation_energy_eV_per_atom": -2.016, "structure_is_from": "the Materials Project"}, {"formula": "RbYSe2", "space_group": "R-3m", "share_of_atoms": 0.333, "formation_energy_eV_per_atom": -2.043, "structure_is_by_analogy": true}], "energy_above_that_mixture_meV_per_atom": 4}, "structure": {"cell": {"a": 7.474, "b": 12.945, "c": 8.294, "beta": 107.5}, "sites": [["Rb", "2a", 0, 0, 0], ["Rb", "4g", 0, 0.3312, 0], ["Pr", "4h", 0, 0.1664, 0.5], ["Y", "2d", 0, 0.5, 0.5], ["Se", "4i", 0.244, 0, 0.7031], ["Se", "8j", 0.2293, 0.3381, 0.7023]], "relaxed_in": "r²SCAN+rVV10", "before_relaxation": {"source": "a calculated one from the Alexandria database", "space_group": "C2/m", "cell": {"a": 7.543, "b": 13.065, "c": 8.408, "beta": 107.42}, "sites": [["Rb", "2a", 0, 0, 0], ["Rb", "4g", 0, 0.3318, 0], ["Pr", "4h", 0, 0.1665, 0.5], ["Y", "2d", 0, 0.5, 0.5], ["Se", "4i", 0.2426, 0, 0.7003], ["Se", "8j", 0.2288, 0.3378, 0.6999]]}}, "notes_on_the_results": {"notes": ["Through its 6 Se, Pr shares edges with 3 Pr and 3 Y. Through its 6 Se, Y shares edges with 6 Pr. That count leaves out Rb.", "No moments survive from a start with parallel spins.", "The band gap is indirect, from Γ to the zone-boundary point k = (0, 1, 0). The least direct gap lies at a point near k = (0.5, 0.39, −0.47). Here k is in the reciprocal axes of the conventional cell."], "on_the_method": {"known_error": "On compounds with a large volume per atom in our tests, it missed measured formation enthalpies by 0.06 eV per atom and volumes by 1.7% on average. Its competing phases and elements may have used any of our builds. Put on one zero, their energies agreed within 0.13 meV per atom in nine of ten, but about one magnetic run in fifty ended in another state."}}, "run_times": {"relaxation_and_ground_state": ["The learned potential PET-OMat, first guess at the structure, which DFT may not use (12 atoms): 11 s on 4 vCPUs (Intel Xeon).", "Our DFT code, r²SCAN+rVV10 single point (12 atoms, 3×3×3 k-mesh, spin-polarised): 27 s on 4 vCPUs (Intel Xeon).", "Our DFT code, r²SCAN+rVV10 single point (12 atoms, 100 k-points): 14 s on 16 vCPUs (Intel Xeon).", "Our DFT code, r²SCAN+rVV10 relaxation (12 atoms, 3×3×3 k-mesh, 5 steps): 5 s on 16 vCPUs (AMD EPYC).", "Our DFT code, r²SCAN+rVV10 single point with band energies, 3 runs (12 atoms, 3×3×3 k-mesh): from 10 s (bands at 34 k-points) to 16 s (bands at 77 k-points) on 16 vCPUs (Intel Xeon), summing to 39 s.", "Together these used 18 vCPU-minutes."]}}